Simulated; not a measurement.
{"formula": "FeSbTe", "space_group": "P2_1/c", "property": "Mössbauer parameters", "of": {"nucleus": "57Fe"}, "method": {"name": "r²SCAN", "program": "dft", "known_error": "In our tests its isomer shifts missed 37 measured ones by 0.07 mm/s on average, and its splittings were typically a quarter off, but far more in FeSi, FeP and FeSe and where d orbitals are nearly degenerate."}, "notes": ["The parameters are for atoms at rest. Velocities are for the γ ray of 14.41 keV. The splitting has the sign of eQVzz, for the excited level's tabulated quadrupole moment Q of +160 mb (Stone, IAEA, INDC(NDS)-0833, 2021).", "The isomer shift is against α-iron, at room temperature, from the density at the nucleus by a straight line that is fitted to the measured shifts of 37 sites.", "Spin–orbit coupling is left out, which can move the gradients at and beside Sb and Te. In our tests it moved some heavy elements' by next to nothing, and Bi's in Bi₂Se₃ by over half.", "The remaining notes are on the crystal's structure and ground state.", "A crystal with this formula and space group has been made, but this one began from another, predicted structure, and needn't have the same arrangement of atoms."], "caution": "The crystal's structure or ground state is in some doubt; see the notes after the results.", "structure": {"cell": {"a": 6.491, "b": 6.371, "c": 6.554, "beta": 114.84}, "sites": [["Fe", "4e", 0.2305, -0.0004, 0.2154], ["Sb", "4e", 0.1474, 0.1504, 0.8387], ["Te", "4e", 0.3518, 0.6341, 0.1273]], "relaxed_in": "r²SCAN", "starting_structure": "a guess, made by putting other elements into a known structure and scaling its cell"}, "values": {"sites": {"Fe": {"isomer_shift_mm_per_s": 0.43, "quadrupole_splitting_mm_per_s": 0.7, "Vzz_1e21_V_per_m2": 3.98, "asymmetry": 0.56, "Vzz_axis": "at 53° to its shortest bond (to Sb)"}}}, "ground_state": {"method": "r²SCAN", "program": "dft", "energy_above_hull_meV_per_atom": 111, "magnetic_order": "none"}, "notes_on_the_results": {"notes": ["By Löwdin's projections, Fe's d orbitals hold 7.15 electrons, and dxy + dx²−y² − (dxz + dyz)/2 − dz² is +0.09, with z along the axis of Vzz. These counts move charge from anions to cations, so they compare only between sites with like neighbours, and to about 0.03 electron. A positive imbalance makes Vzz more positive, but uneven p orbitals, which aren't counted, often outweigh it.", "The remaining notes are on the crystal's structure and ground state.", "Another structure of this formula, one from the Materials Project in space group P2_1/c too but with its atoms arranged differently, lies 28 meV per atom below the crystal.", "Without spin–orbit coupling, a narrow gap in r²SCAN of a compound of Sb, Te, Hg or Tl can be too wide as well as too narrow."]}, "run_times": {"this_property": ["r²SCAN single point with electric field gradients (12 atoms, 180 k-points): 48 s on 4 vCPUs (Intel Xeon).", "r²SCAN single point (12 atoms, 180 k-points): 72 s on 4 vCPUs (Intel Xeon).", "Together these used 8.0 vCPU-minutes."]}}